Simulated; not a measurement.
{"formula": "GaAl7N8", "space_group": "Cm", "property": "point defect", "of": {"defect": "interstitial Al"}, "method": {"name": "r²SCAN supercell at one k-point, searched from several starting structures in PBEsol, corrected for its size, and set against HSE06's band edges, with the energies of the states that are stable or nearly so from a larger supercell of 128 atoms", "program": "VASP 6.6.1, with our DFT code for the band edges and the permittivity, and pydefect 0.10.1 for the correction", "known_error": "This sort of defect wasn't checked systematically, but donors' levels deeper than 0.1 eV were 0.4 eV from measured ones on average, and anion vacancies' 0.6 eV; formation energies were 0.5 eV off for Schottky and Frenkel pairs, nearly all in halides, and a like calculation of neutral oxygen vacancies was 0.8 eV off; those tests had no larger supercell."}, "notes": ["Charges from +3 to −3 were calculated, in a supercell of 64 atoms whose images lie 9.6 Å apart. There, at one mean-value k-point, away from Γ, VASP relaxed 71 defect structures with PBEsol, and then, with r²SCAN, the best at each charge that the defect held. A relaxation stops, often at its first step in the second functional, once it is predicted to gain under 4 meV more in the first or 8 meV in the second, and that gain is counted. One that runs out of steps may have up to 50 meV left. The size correction (after Kumagai and Oba) uses a static permittivity of 7.9 to 9.2 by axis.", "The remaining notes are on the crystal's structure and ground state.", "The gap in r²SCAN is typically 20 to 30% too narrow, by our tests."], "caution": "Some of these results are doubtful; see the notes after them.", "structure": {"cell": {"a": 10.018, "b": 6.231, "c": 7.364, "beta": 132.88}, "sites": [["Ga", "2a", 0, 0, 0], ["Al", "2a", 0.0854, 0, 0.6667], ["Al", "2a", 0.5012, 0, 0.0005], ["Al", "2a", 0.5827, 0, 0.666], ["Al", "4b", 0.2511, 0.2502, 0.5007], ["Al", "4b", 0.3348, 0.2494, 0.1681], ["N", "2a", 0.3109, 0, 0.0007], ["N", "2a", 0.3929, 0, 0.6667], ["N", "2a", 0.8053, 0, 1], ["N", "2a", 0.8928, 0, 0.6602], ["N", "4b", 0.0613, 0.2506, 0.5007], ["N", "4b", 0.1471, 0.2547, 0.1709]], "relaxed_in": "r²SCAN", "starting_structure": "an ordered model of a disordered alloy, made by putting other elements into a structure from the Materials Project or the Crystallography Open Database and relaxing it with the learned potential PET-OMat"}, "values": {"host_band_gap_eV": 5.23, "stable_charges": [3, 1, 0], "transition_levels": [{"charges": "+3/+1", "above_valence_band_eV": 2.96, "below_conduction_band_eV": 2.26}, {"charges": "+1/0", "above_valence_band_eV": 4.57, "below_conduction_band_eV": 0.66}], "formation_energy_with_fermi_level_at_valence_band_top_eV": {"+3": -0.38, "+2": 2.79, "+1": 5.55, "0": 10.12, "-1": 15.99, "-2": 21.05, "-3": 26.5}, "formation_energy_with_fermi_level_in_mid_gap_eV": 7.46, "growth_for_these_energies": {"favours_the_defect": "most", "chemical_potentials_from_elements_at_0_K_eV": {"Al": -1.96}, "in_equilibrium_with": ["elemental Ga", "solid AlN from the Materials Project"]}, "opposite_growth": {"chemical_potentials_from_elements_at_0_K_eV": {"Al": -2.23}, "in_equilibrium_with": ["N₂ gas at 1000 K and 1 bar", "solid GaN from the Materials Project"], "adds_to_formation_energy_eV": 0.28}, "unpaired_electrons": {"+3": 0, "+1": 0, "0": 1}, "capture_of_a_carrier": {"charge_before": 1, "captures": "hole", "zero_phonon_line_eV": 2.76, "relaxation_energy_eV": 1.07, "mean_phonon_energy_meV": 66, "huang_rhys_factor": 16.3, "classical_barrier_to_nonradiative_capture_eV": 0.66, "emission_peak_if_radiative_eV": 1.68, "emission_width_at_300_K_eV": 0.68}}, "ground_state": {"method": "r²SCAN", "program": "our DFT code", "energy_above_hull_meV_per_atom": 3, "magnetic_order": "none"}, "notes_on_the_results": {"notes": ["Aligned by the mean electrostatic potential, HSE06's valence-band top lies 0.65 eV below r²SCAN's, and its conduction-band bottom 0.09 eV above r²SCAN's, whose gap is 4.49 eV with the supercell's settings. Unless it is said below, a deep level stays put while those edges move, so its depth changes by that edge's shift.", "With r²SCAN, VASP also relaxed the states that are stable or nearly so in a larger supercell, of 128 atoms whose images lie 11.8 Å apart, and corrected them likewise. That changed their energies by −0.04 eV at +3, +0.08 eV at +2, +0.19 eV at +1, +0.41 eV at 0 and +0.19 eV at −2. The results include those changes, while the structures, the relaxation that follows a capture and any other state's energy are the first cell's. Counting from the valence-band top, the first cell alone gave (+3/+1) at 2.85 eV; (+1/0) at 4.35 eV. A still larger cell might move (+3/+1) and (+1/0) by up to as much again, either way.", "The level (+3/+1) takes more than one electron at once (negative U), and there the charge +2 lies 0.21 eV higher. No negative state was found to be stable in the gap (though the crossing (0/−2) lies only 0.23 eV inside the conduction band).", "At a charge of +3, it has 6 N at 1.90 to 2.25 Å and 3 Al at 2.30 Å. At a charge of +1, it has 4 N at 1.86 to 2.13 Å, and one Ga atom has moved 1.6 Å away from it. At a charge of 0, with one unpaired electron and 49% of the atoms' spin on one Ga, it has 4 N at 1.87 to 1.99 Å and 1 Ga at 2.17 Å, and one Ga atom has moved 1.1 Å away from it.", "At a charge of −1 it or the atoms near it can rearrange, but the best such structure that was found misses being stable by 0.64 eV where it comes nearest: it has 2 N at 1.79 to 1.84 Å, and one Al atom has moved 1.0 Å away from it.", "These energies put the crystal 3 meV per atom above its competing phases of other formulas, which is within the functional's error, so it is taken as level with them, which narrows the chemical potentials' range or fixes them. From its element at 0 K, whatever else that would form, it costs 1.96 eV less.", "At a charge of +1 the defect can capture a hole from the valence-band top, which frees 2.76 eV. The atoms then move, by 3.0 amu^½ Å in mass-weighted distance, and give 1.07 eV to phonons, so the emission peaks at 1.68 eV. Of that relaxation, 0.23 eV is the correction for the cell's size, mostly for the ions' polarisation beyond it. The motion and its forces are only those within the cell. By the forces that set off that motion, the phonons' mean energy is 66 meV, and so the Huang–Rhys factor is 16. That makes the band 0.63 eV wide at half its height in the cold, and 0.68 eV at 300 K. The two states' parabolas cross 0.66 eV up, which is the classical barrier to capture without light. Any error in HSE06's gap passes into these energies. This capture is at the level (+2/+1), 2.76 eV above the valence-band top and 2.47 eV below the conduction-band bottom. That isn't among the levels above, since the state at a charge of +2 misses being stable by 0.21 eV where it comes nearest. In that state, with one unpaired electron and 43% of the atoms' spin on one Ga, it has 4 N at 1.81 to 2.01 Å, and one Ga atom has moved 1.7 Å away from it. Stiff modes rule the phonons' mean energy, so the Huang–Rhys factor is a lower bound. In our tests in GaN, this method's emission peaks were 0.15 to 0.9 eV too low.", "N₂ is taken as no richer than at 1000 K and 1 bar, and all else is at 0 K. With the Fermi level less than 0.13 eV above the valence-band top its energy is below zero, so it would form until it had pushed the Fermi level back.", "The size correction reaches 3.0 eV in the first supercell, so the energy at a charge of +3 is less sure. Each charge's spin was chosen in PBEsol, at a k-point that splits degenerate levels, so a higher one may be the true one. Only its likeliest places were calculated, so a lower one may have been missed. Only the nearest neighbours are listed, so longer bonds may be left out. HSE06 often makes so wide a gap too narrow, by a few tenths of an eV or, in the widest, by over 2 eV, so levels may lie further from one edge or both than is given, and one just inside the true gap may be missed. The edges' error also passes into the formation energies of charged states, and of those with a shallow or localised carrier."]}, "run_times": {"this_property": ["Our DFT code, r²SCAN single point (16 atoms, 63 k-points): 11 s on 4 vCPUs (Intel Xeon Platinum 8259CL).", "Our DFT code, HSE06 single point (16 atoms, 32 k-points): 27 s on 16 vCPUs (Intel Xeon).", "Our DFT code, r²SCAN single point with band energies (16 atoms, 108 k-points, bands at 4 k-points): 22 s on 4 vCPUs (Intel Xeon Platinum 8259CL).", "Our DFT code, r²SCAN DFPT Γ-point phonons, permittivity and Born charges with their ground state (16 atoms, 63 k-points, 63-point k-mesh for the density and further k-points of its own for the field's response): 81 s on 4 vCPUs (Intel Xeon 6975P-C).", "pydefect, finite-size charge corrections, 79 runs: 1 to 4 s each on 4 vCPUs, summing to 2.5 min.", "Its runs, timed or not, include those on the perfect crystal, and any on an element, but not those behind its hull of competing phases."]}}